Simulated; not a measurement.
{"material": "amorphous Si₅₆Al₁₇Ge₁₆Zr₁₁ oxide", "family": "silicate glasses and oxynitrides", "design": {"base": "Si", "second": "Al", "second_percent": 17, "third": "Ge", "third_percent": 16, "fourth": "Zr", "fourth_percent": 11, "nitrogen": 0}, "nominal_atomic_percent": {"Al": 5.83, "Ge": 5.49, "O": 65.69, "Si": 19.21, "Zr": 3.77}, "method": "One cell of this glass, which learned potentials quenched from the melt and DFT then relaxed. One cell's values scatter about the glass's. Springs kept the hot anions from pairing. So fast a quench leaves more disorder than a real glass has, and the composition may really crystallise or unmix. VASP then calculated the cells in r²SCAN+rVV10 at one k-point, without spin. A learned potential proposes how the ions follow a strain or a field, and directions in which it slides are pinned. That can leave one cell's modulus a fifth too high. The moduli are Voigt's averages, an upper bound. Neighbours are counted within 1.32 times the cation's usual distance to its three nearest anions, and their means are over the cations. The mean bond length averages each kind of bond's median. The formation energy is from the elements' crystals and molecules, with no correction. The electrons' responses are plain r²SCAN's. The spectrum is of independent electrons on a finer mesh, with the empty bands raised by HSE06's shift. Tauc's line is fitted where α is 30,000 to 200,000 per cm, and no gap is given where it ends well below the cells' lowest transitions. The index is at 633 nm, from ε∞ in a finite field, with that spectrum's dispersion.", "check_against_measurements": {"summary": "Against measurements on dense films and bulk glasses of oxides and oxynitrides, this method's mean error, and its root-mean-square error in a change, were: density 1% low and 5% (45 cases); Young's modulus 18% low and 21% (29 cases); index 1% high and 3% (34 cases); dielectric constant κ 3% low and 37% (76 cases); Tauc gap 13% low and 23% (31 cases, and 1 with no value). Over amorphous materials of all sorts, they were 1% high and 2% for 50 bond lengths, and 1% high and 13% for 53 coordination numbers. No formation energy or thermal conductivity was compared.", "properties": {"density": {"bar": "met", "least_change_taken_as_resolved": "12%"}, "Young's modulus": {"bar": "missed, with an error in a change of 21% (23% among films), against a bar of 11% and 64% for predicting no change", "least_change_taken_as_resolved": "26%"}, "refractive index": {"bar": "missed, with an error in a change of 4.1% among films, against a bar of 3.5% and 19% for predicting no change", "least_change_taken_as_resolved": "7%"}, "dielectric constant κ": {"bar": "missed, with an error in a change of 37% (45% among films), against a bar of 15% and 90% for predicting no change", "least_change_taken_as_resolved": "57%"}, "Tauc gap": {"bar": "missed, with an error in a change of 23%, against a bar of 9% and 39% for predicting no change", "least_change_taken_as_resolved": "26%"}, "mean bond length": {"bar": "missed, with an error in a change of 2.7% among films, against a bar of 2% and 22% for predicting no change", "least_change_taken_as_resolved": "4%"}, "mean coordination number": {"bar": "missed, with an error in a change of 13% (15% among films), against a bar of 10% and 69% for predicting no change", "least_change_taken_as_resolved": "17%"}}}, "atoms_in_the_cell": {"Al": 6, "Ge": 5, "O": 65, "Si": 19, "Zr": 4}, "density_g_per_cm3": 3.052, "youngs_modulus_gpa": 74.549, "mean_coordination": 4.294, "mean_bond_length_angstrom": 1.735, "formation_energy_ev_per_atom": -2.858, "static_dielectric_constant": 6.959, "refractive_index": 1.626, "tauc_gap_ev": 5.779, "bulk_modulus_gpa": 50.072, "shear_modulus_gpa": 29.775, "electronic_dielectric_constant": 2.6, "hse06_gap_between_levels_at_gamma_ev": 5.6, "failures": [], "structure_from_the_learned_potential": {"cubic_cell_side_angstrom": 11.084, "positions_angstrom": {"Al": [[7.626, 10.743, 4.306], [2.952, 1.412, 6.953], [11.056, 5.603, 8.563], [1.658, 0.362, 2.807], [6.035, 8.374, 1.789], [9.979, 3.902, 6.245]], "Ge": [[1.178, 7.873, 7.068], [10.82, 9.044, 1.852], [8.063, 10.758, 1.222], [8.03, 6.983, 8.139], [10.372, 1.344, 4.827]], "O": [[2.558, 7.72, 10.496], [3.93, 10.506, 9.217], [6.398, 2.694, 5.917], [2.864, 1.421, 10.434], [8.702, 3.069, 1.457], [8.086, 0.627, 10.808], [8.34, 6.557, 4.195], [0.38, 2.156, 10.137], [1.271, 5.894, 7.317], [10.643, 3.938, 7.94], [5.908, 0.121, 4.239], [5.026, 8.228, 9.608], [10.201, 0.171, 8.356], [9.426, 8.424, 5.586], [2.363, 2.713, 6.025], [7.956, 9.196, 3.555], [9.528, 6.188, 7.993], [4.069, 5.691, 2.985], [0.919, 5.853, 1.771], [1.018, 9.878, 9.751], [8.051, 0.78, 2.683], [7.479, 1.624, 8.435], [2.245, 3.603, 0.475], [5.185, 9.143, 7.14], [7.027, 6.282, 9.365], [9.652, 10.078, 1.092], [4.413, 3.313, 4.415], [2.574, 5.134, 5.129], [1.173, 9.79, 2.309], [10.107, 2.13, 6.388], [7.154, 6.735, 6.622], [2.109, 3.391, 3.337], [7.417, 10.744, 6.218], [8.95, 3.544, 10.05], [1.72, 0.579, 7.812], [9.492, 5.52, 0.784], [4.774, 6.12, 10.908], [6.961, 7.323, 0.744], [5.85, 7.615, 3.358], [3.913, 9.419, 4.845], [8.38, 8.696, 8.222], [6.999, 4.713, 0.341], [2.846, 8.358, 7.169], [6.567, 9.989, 1.328], [4.39, 8.411, 1.142], [5.531, 1.302, 10.371], [4.173, 0.617, 5.942], [4.441, 7.011, 5.47], [0.821, 0.875, 4.28], [11.062, 4.77, 5.228], [0.963, 7.319, 5.391], [6.914, 3.075, 3.371], [1.244, 1.326, 1.43], [6.432, 10.515, 8.862], [3.34, 0.38, 3.32], [9.373, 11.002, 4.888], [0.332, 9.504, 7.131], [6.154, 5.22, 4.699], [0.073, 7.849, 0.33], [9.527, 2.576, 3.87], [0.416, 5.489, 10.238], [8.38, 4.468, 5.879], [0.542, 7.587, 8.779], [4.306, 1.722, 8.133], [10.154, 7.894, 2.953]], "Si": [[4.996, 6.48, 4.027], [6.92, 0.777, 9.711], [4.148, 7.651, 10.865], [8.971, 8.05, 4.075], [5.122, 9.531, 8.72], [4.093, 8.453, 6.118], [1.629, 2.131, 0.124], [1.118, 8.299, 10.115], [2.837, 3.559, 4.77], [4.321, 10.949, 4.446], [8.542, 4.24, 0.353], [7.648, 5.789, 5.423], [1.17, 5.706, 5.671], [5.978, 3.511, 4.599], [8.304, 2.426, 2.846], [4.119, 1.001, 9.607], [6.449, 6.15, 10.883], [0.64, 10.636, 8.336], [10.994, 6.052, 0.543]], "Zr": [[9.191, 9.874, 6.884], [9.972, 2.319, 8.904], [6.124, 1.03, 6.845], [2.53, 4.751, 2.011]]}}, "structure_relaxed_by_dft": {"cubic_cell_side_angstrom": 11.026, "positions_angstrom": {"Al": [[7.652, 10.675, 4.318], [2.873, 1.465, 6.901], [10.989, 5.57, 8.5], [1.7, 0.356, 2.737], [5.994, 8.336, 1.779], [9.942, 3.847, 6.176]], "Ge": [[1.17, 7.846, 7.022], [10.784, 8.986, 1.862], [8.021, 10.705, 1.236], [7.968, 6.93, 8.131], [10.412, 1.274, 4.82]], "O": [[2.545, 7.654, 10.419], [3.908, 10.446, 9.229], [6.318, 2.645, 5.945], [2.826, 1.451, 10.355], [8.692, 3.027, 1.485], [8.032, 0.634, 10.771], [8.304, 6.487, 4.186], [0.309, 2.115, 10.046], [1.251, 5.878, 7.24], [10.542, 3.927, 7.882], [5.893, 0.14, 4.404], [5.01, 8.155, 9.481], [10.113, 0.139, 8.361], [9.383, 8.319, 5.621], [2.297, 2.789, 5.998], [7.934, 9.127, 3.568], [9.495, 6.215, 7.912], [4.112, 5.633, 2.941], [0.933, 5.845, 1.776], [1.026, 9.841, 9.732], [8.015, 0.758, 2.727], [7.539, 1.627, 8.375], [2.155, 3.609, 0.422], [5.14, 9.236, 7.044], [7.009, 6.153, 9.346], [9.609, 10.019, 1.1], [4.382, 3.28, 4.394], [2.547, 5.157, 5.015], [1.221, 9.721, 2.268], [10.131, 2.078, 6.369], [7.088, 6.683, 6.611], [2.109, 3.358, 3.26], [7.468, 10.69, 6.198], [8.87, 3.554, 10.012], [1.681, 0.622, 7.788], [9.432, 5.495, 0.823], [4.737, 6.07, 10.853], [6.919, 7.301, 0.725], [5.826, 7.593, 3.348], [3.853, 9.376, 4.758], [8.255, 8.653, 8.258], [6.94, 4.668, 0.445], [2.842, 8.345, 7.134], [6.511, 9.962, 1.372], [4.372, 8.389, 1.092], [5.508, 1.356, 10.287], [4.018, 0.645, 5.838], [4.43, 6.991, 5.452], [0.934, 0.834, 4.264], [10.981, 4.764, 5.157], [0.978, 7.332, 5.324], [6.91, 3.042, 3.415], [1.194, 1.315, 1.396], [6.387, 10.518, 8.775], [3.411, 0.388, 3.158], [9.418, 10.876, 4.858], [0.346, 9.482, 7.105], [6.113, 5.183, 4.703], [0.065, 7.807, 0.336], [9.537, 2.524, 3.893], [0.394, 5.459, 10.178], [8.321, 4.393, 5.865], [0.533, 7.554, 8.734], [4.266, 1.679, 8.045], [10.141, 7.84, 2.98]], "Si": [[4.989, 6.441, 4.012], [6.905, 0.831, 9.635], [4.133, 7.608, 10.768], [8.946, 7.978, 4.095], [5.092, 9.506, 8.661], [4.06, 8.443, 6.057], [1.554, 2.126, 0.08], [1.109, 8.258, 10.07], [2.804, 3.568, 4.708], [4.269, 10.906, 4.379], [8.491, 4.206, 0.395], [7.609, 5.733, 5.423], [1.145, 5.711, 5.584], [5.942, 3.475, 4.621], [8.298, 2.402, 2.882], [4.088, 1.02, 9.549], [6.413, 6.082, 10.857], [0.627, 10.606, 8.328], [10.935, 6.012, 0.551]], "Zr": [[9.15, 9.784, 6.912], [9.812, 2.296, 8.813], [5.995, 0.898, 6.708], [2.551, 4.737, 1.951]]}}, "run_times": ["melt and quench on the learned potential PET-MAD-S 1.6 (with VASP's single points, to correct its pressure), 6 runs (99 to 102 atoms): 3,440 to 6,379 s each on 4 vCPUs (AMD EPYC, Intel Xeon).", "r²SCAN+rVV10 relaxation in VASP, 6 runs (99 to 102 atoms): 434 to 1,296 s each on 16 vCPUs (AMD EPYC, Intel Xeon).", "r²SCAN response to a field in VASP, 4 runs (99 to 102 atoms): 1,174 to 2,251 s each on 16 vCPUs (AMD EPYC).", "r²SCAN+rVV10 force constants in VASP, 4 runs (99 to 102 atoms): 820 to 1,528 s each on 16 vCPUs (AMD EPYC, Intel Xeon).", "r²SCAN+rVV10 elastic constants in VASP, 6 runs (99 to 102 atoms): 1,256 to 2,011 s each on 16 vCPUs (AMD EPYC, Intel Xeon).", "HSE06 levels in VASP, 4 runs (99 to 102 atoms): 132 to 211 s each on 16 vCPUs (AMD EPYC).", "r²SCAN optical spectrum in VASP, 4 runs (99 to 102 atoms): 541 to 826 s each on 16 vCPUs (AMD EPYC, Intel Xeon).", "r²SCAN response to a field in VASP (again, by damped steps, as the Born charges had missed their sum rule) (99 atoms): 1,652 s on 16 vCPUs (AMD EPYC)."]}